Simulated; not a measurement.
{"series": "Crystals of Cr with 4 ligands bound by 1 C", "what_changes": "the ligands, or the crystal's form", "about": "These values are gathered from the members' own records, and the series may have further members that aren't given here. A pair of members is compared in the methods that have both. The methods disagree on it if two put it in opposite orders, each by more than any stated margin, and it's otherwise too close to tell if one is within that margin. Signs are counted likewise. A percentage is null where the mean size is within the margin. Agreement between methods doesn't show that they're right.", "quantities": [{"quantity": "the static energy of sublimation, in kJ/mol", "methods_and_checks": ["Plane-wave PAW DFT in VASP 6.6.1, at 520 eV, without spin–orbit coupling. rev-vdW-DF2 relaxed the crystal, with its cell and in its starting symmetry unless a mode at Γ proved clearly unstable, and the free molecule. r²SCAN-D4, r²SCAN+rVV10 and, in all but the dearest crystals, PBE0-D4 are single points on those structures. The compound is taken to stay this crystal and to evaporate whole: melting, other crystal forms, the loss of a ligand and decomposition weren't calculated, so a value doesn't show that it can be sublimed. In a check against measurements, rev-vdW-DF2 met our marks for enthalpies and temperatures, but missed our mark for changes between like compounds. They're mostly halides, carbonyls, cyclopentadienyls and β-diketonates, with no amide or alkoxide. Some vibrations, single points and gases' shapes were redone after its first scores. On 69 measured crystals the enthalpy's mean error was 13% in rev-vdW-DF2, 13% in r²SCAN-D4, 19% in r²SCAN+rVV10 and 11% in PBE0-D4, with biases of +8%, +3%, +17% and +3%. Part of that is the measurements', as two of one compound differ by 13% on average, in the 39 that have several. In rev-vdW-DF2 the change between 92 like pairs was off by 14 kJ/mol (81% of its mean size), with the right sign in 40 of the 53 changes of 10 kJ/mol or more. On 29, the kelvins at which a measured pressure is reached were off by 8%, 12%, 8% and 12%, in that order of methods, and the pressures by a mean 1.0, 1.6, 1.0 and 1.7 powers of ten. For the 16 metal-organics, hypothetical packings included, log10 of the calculated pressure over the measured one averaged +1.2, +1.9, +0.1 and +2.4, and 9 M(acac)3's entropies of sublimation were 12 to 20% too high, which r²SCAN+rVV10's high enthalpies offset. Hypothetical packings were off by 24% in 25 enthalpies and 15% in 6 temperatures, in rev-vdW-DF2. The worst temperature, ZrBr4's, was off by -44%."], "members": [{"member": "Cr(CH2tBu)4 (CH2tBu is CC(C)(C)[CH2-]) in Pbca, COD 4076886", "rev-vdW-DF2": 112.0, "r²SCAN-D4": 95.1, "r²SCAN+rVV10": 111.4, "PBE0-D4": 89.6}, {"member": "Cr(CH2SiMe3)4 (CH2SiMe3 is C[Si](C)(C)[CH2-]) in C2/c, COD 4076887", "rev-vdW-DF2": 110.1, "r²SCAN-D4": 92.7, "r²SCAN+rVV10": 104.8, "PBE0-D4": 94.5}], "agreement": {"margin": 2.0, "all methods": {"on_each_member's_sign": {"agree": 2, "disagree": 0}, "on_each_pair's_order": {"agree": 0, "disagree": 1}}, "r²SCAN-D4 against rev-vdW-DF2": {"on_each_member's_sign": {"agree": 2, "disagree": 0}, "on_each_pair's_order": {"agree": 0, "disagree": 0, "too_close_to_tell": 1}, "mean_difference": -17.1, "mean_absolute_difference_as_percent_of_the_mean_size": 15.4, "mean_absolute_difference_in_changes_between_members_as_percent_of_their_mean_size": null}, "r²SCAN+rVV10 against rev-vdW-DF2": {"on_each_member's_sign": {"agree": 2, "disagree": 0}, "on_each_pair's_order": {"agree": 0, "disagree": 0, "too_close_to_tell": 1}, "mean_difference": -2.95, "mean_absolute_difference_as_percent_of_the_mean_size": 2.7, "mean_absolute_difference_in_changes_between_members_as_percent_of_their_mean_size": null}, "PBE0-D4 against rev-vdW-DF2": {"on_each_member's_sign": {"agree": 2, "disagree": 0}, "on_each_pair's_order": {"agree": 0, "disagree": 0, "too_close_to_tell": 1}, "mean_difference": -19.0, "mean_absolute_difference_as_percent_of_the_mean_size": 17.1, "mean_absolute_difference_in_changes_between_members_as_percent_of_their_mean_size": null}}}]}